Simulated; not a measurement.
{"formula": "Hg2GaBr", "space_group": "P2_1/m", "property": "electric field gradients and quadrupole couplings", "method": {"name": "r²SCAN+rVV10", "program": "dft", "known_error": "These runs use's own PAW data, which differ from the ground state's."}, "notes": ["The gradients are for atoms at rest. Vzz is the tensor's principal value of largest size. A coupling is the size of eQVzz/h, for the isotope's tabulated quadrupole moment Q (Stone, IAEA, INDC(NDS)-0833, 2021). A site's number counts its element's sites in the structure's order.", "Spin–orbit coupling is left out, which can move the gradients at and beside Hg. In our tests it moved some heavy elements' by next to nothing, and Bi's in Bi₂Se₃ by over half."], "caution": "Some of these results are doubtful; see the notes after them.", "structure": {"cell": {"a": 4.489, "b": 4.189, "c": 11.394, "beta": 100.89}, "sites": [["Hg", "2e", 0.0682, 0.25, 0.12], ["Hg", "2e", 0.4289, 0.25, 0.8765], ["Ga", "2e", 0.6602, 0.25, 0.3512], ["Br", "2e", 0.798, 0.25, 0.602]], "relaxed_in": "r²SCAN+rVV10", "starting_structure": "a calculated one from the Alexandria database"}, "values": {"sites": {"Hg1": {"Vzz_1e21_V_per_m2": 14.9, "asymmetry": 0.31, "Vzz_axis": "at 89° to its shortest bond (to Hg)", "isotope": "201Hg", "quadrupole_coupling_size_MHz": 140, "highest_NQR_line_MHz": 71.0}, "Hg2": {"Vzz_1e21_V_per_m2": 14.6, "asymmetry": 0.08, "Vzz_axis": "at 90° to its shortest bond (to Hg)", "isotope": "201Hg", "quadrupole_coupling_size_MHz": 136, "highest_NQR_line_MHz": 68.3}, "Ga": {"Vzz_1e21_V_per_m2": -3.99, "asymmetry": 0.02, "isotope": "69Ga", "quadrupole_coupling_size_MHz": 16.5, "highest_NQR_line_MHz": 8.24}, "Br": {"Vzz_1e21_V_per_m2": -2.02, "asymmetry": 0.5, "isotope": "79Br", "quadrupole_coupling_size_MHz": 15.1, "highest_NQR_line_MHz": 7.84}}}, "ground_state": {"method": "r²SCAN+rVV10", "program": "dft", "energy_above_hull_meV_per_atom": 82, "magnetic_order": "none"}, "notes_on_the_results": {"notes": ["At Ga and Br, a coarser mesh of k-points may change the gradient by up to a quarter, or by 0.04 × 10²¹ V/m² where it is small.", "We haven't compared a gradient at Hg1 and Hg2 with measurement, so the known error doesn't cover it.", "The remaining notes are on the crystal's structure and ground state.", "The crystal's relaxation moved far from the starting structure."]}, "run_times": {"this_property": ["r²SCAN+rVV10 single point with electric field gradients (8 atoms, 1,980 k-points): 34 s on 16 vCPUs (Intel Xeon).", "r²SCAN+rVV10 single point with electric field gradients on a coarser k-mesh as a check (8 atoms, 910 k-points): 92 s on 4 vCPUs (Intel Xeon).", "Together these used 15 vCPU-minutes."]}}